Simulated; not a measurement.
{"material": "amorphous SiO₂/largely crystalline HfO₂ with an oxide layer of 75% Ta and 25% Sn", "family": "dipole layers between amorphous silica and largely crystalline hafnia", "design": {"dopant": "Ta", "codopant": "Sn", "share": 25}, "added_cations_1e14_per_cm2": {"Sn": 1.81, "Ta": 5.44}, "method": "Learned potentials made this structure. NEP89 quenched the two films, and PET-MAD relaxed them, and then, with every mass set to 25 u, melted the middle of the stack at 5000 K, held it at 3200 K for 4.5 ps, cooled it to 1400 K in 9 ps and then to 100 K, and relaxed it. r²SCAN at 500 eV (PAW, Γ point, dipole correction) then relaxed it for up to 12 steps, towards 0.12 eV/Å. Atoms tagged 0 stayed where the potentials put them, and those tagged 2 moved as one body. The undoped stacks' and crystalline oxides' values were calculated beforehand in the DFT code, with the same PAW files. A threshold shift is the vacuum step of a blank, which is the same stack with a layer of HfO₂, less this stack's.", "check_against_measurements": "This method missed its check: for six elements, differences between mean shifts were 0.32 V off, where 0.25 was allowed and predicting no change gives 0.44. That supports a large change's direction, and not its size. The other quantities are unchecked. No measured shift was compared for Sn.", "limits": "There is no silicon channel, gate metal or fixed charge, and the layer was put at the interface by hand. The potentials have no explicit long-range electrostatics. PET-MAD's energies favour large dipoles more than r²SCAN's do, so it probably exaggerates differences between layers. The slab's free faces can set its gap. The melt's height is fixed by an assumed volume for each oxide, which the added thickness mostly repeats.", "note": "This is one small glass. Its step scatters from glass to glass by 0.6 to 1.2 V, depending on the layer, so only the mean of many is a prediction. A state's shares are as the DFT code divides it among the atoms, and another division would give other shares.", "zero_of_the_shifts": "The blank only adds HfO₂ to HfO₂, which should shift nothing, yet its vacuum step lies 0.26 ± 0.05 V from that of the stack with no layer, for an unknown cause. So the zero of these shifts is unsure by about that much, and those from the blank were mostly more negative than the measured ones. This layer's mean shift is negative from the blank and positive from the stack with no layer, so the calculation doesn't show which way it moves a threshold.", "threshold_shift_of_all_cells_V": {"mean": -0.155, "standard_error": 0.073, "cells": 118, "mean_from_the_stack_with_no_layer": 0.145}, "left_out_of_the_mean_because": "the gap was under 0.2 eV", "r2SCAN": {"vacuum_step_hafnia_less_silica_eV": -0.984, "slab_gap_eV": 0.054, "highest_filled_state_shares": {"O": 0.94, "Si": 0.0, "Hf": 0.04, "Ta": 0.0, "Sn": 0.02}, "lowest_empty_state_shares": {"O": 0.61, "Si": 0.01, "Hf": 0.01, "Ta": 0.01, "Sn": 0.36}, "threshold_shift_V": -0.609, "largest_force_left_eV_per_angstrom": 0.214, "dopants": {"Sn": {"effective_coordination_number": 3.98, "oxygen_bond_angstrom": 2.002, "share_of_its_oxygens_on_Si": 0.43, "share_of_its_oxygens_on_Hf": 0.0}, "Ta": {"effective_coordination_number": 4.84, "oxygen_bond_angstrom": 1.918, "share_of_its_oxygens_on_Si": 0.33, "share_of_its_oxygens_on_Hf": 0.38}}, "Si_O_Si_bridges": 42, "oxygens_on_one_Si": 12, "O_O_bonds": 0}, "structure_from_the_learned_potentials": {"cell_angstrom": [10.5, 10.5, 30.0], "elements": "O O O Si O O Si O O Si Si Si O O Si Si O Si O Si O Si Si Si O O Si O Si O O O Si Si O O Si O O Si O O Si O O O O O O O O O O Si O Si Si O O Si O O O O O O O O Si O O O O O O O Hf Hf Hf Hf Hf Hf O Hf O Hf O O O O Hf O Hf O O O Hf O O Hf O O O O O O Hf Hf O O O O Hf Hf O O O O O O O O O O Hf O O O O O Hf Hf Hf Hf O Hf O Hf O O O O O Hf O O Ta O O O Ta O Sn O O O O O O O Sn O Ta O Ta O Ta O O Ta O", "tags": "100100001000001110111101111100100010100001000010111100110001100001110101211222212111111212221122221122111111212121212111212221212211222212121221111111111111111111111111111", "positions_angstrom": [[1.94, 9.607, 12.859], [1.394, 6.51, 7.614], [8.62, 4.161, 5.357], [0.35, 6.383, 11.043], [8.257, 10.079, 8.897], [5.277, 7.773, 5.829], [3.845, 8.242, 6.397], [9.301, 0.424, 6.795], [5.016, 8.399, 10.259], [4.896, 7.31, 9.107], [1.675, 0.043, 8.983], [8.517, 4.153, 8.485], [9.757, 8.275, 7.528], [2.667, 0.768, 7.946], [7.574, 0.663, 9.976], [8.447, 1.896, 12.447], [7.91, 3.459, 12.148], [6.628, 7.547, 6.683], [4.288, 6.024, 9.91], [2.786, 0.123, 11.967], [4.166, 2.393, 10.191], [5.55, 9.261, 11.503], [4.367, 3.67, 6.4], [6.764, 6.988, 13.359], [1.468, 0.58, 15.379], [9.822, 5.254, 11.598], [8.256, 4.872, 11.473], [5.053, 3.575, 15.305], [2.022, 5.938, 6.232], [6.277, 7.185, 8.25], [0.54, 7.394, 12.264], [3.202, 4.806, 6.265], [3.911, 0.792, 6.935], [8.727, 9.536, 7.446], [6.658, 1.992, 9.543], [3.847, 7.892, 8.001], [1.766, 5.17, 15.886], [3.892, 2.138, 5.977], [4.679, 3.568, 7.989], [0.535, 7.675, 8.335], [0.061, 2.708, 6.526], [8.73, 1.205, 10.994], [7.195, 4.681, 6.027], [7.486, 8.92, 6.615], [1.434, 8.998, 8.579], [0.747, 5.16, 5.515], [7.961, 7.364, 14.409], [3.81, 9.864, 6.154], [10.342, 7.129, 9.696], [5.206, 2.688, 12.663], [6.645, 10.209, 10.858], [2.786, 1.722, 12.318], [7.202, 4.192, 7.565], [10.064, 4.243, 6.177], [6.171, 8.311, 12.664], [3.233, 5.788, 11.166], [5.148, 2.332, 8.918], [7.341, 6.294, 5.966], [0.371, 0.977, 8.781], [3.905, 2.781, 11.765], [2.251, 0.036, 10.45], [2.702, 7.331, 5.642], [9.688, 4.899, 7.628], [8.979, 2.593, 8.602], [5.714, 4.137, 5.549], [1.737, 5.711, 10.557], [3.477, 4.339, 11.818], [8.048, 4.815, 9.862], [9.943, 1.676, 7.65], [5.6, 6.268, 14.274], [5.21, 1.019, 7.931], [3.118, 8.565, 14.883], [10.042, 0.884, 24.643], [9.167, 7.48, 17.273], [7.279, 1.054, 13.182], [1.293, 3.277, 22.627], [3.046, 4.695, 23.108], [1.293, 2.032, 24.215], [8.299, 7.277, 24.218], [10.252, 6.012, 18.503], [6.545, 4.696, 23.108], [8.376, 3.293, 20.414], [8.394, 4.904, 18.947], [8.362, 8.446, 20.569], [0.448, 5.658, 16.644], [3.297, 0.326, 19.044], [1.533, 7.152, 18.793], [8.304, 8.526, 22.636], [4.709, 4.391, 19.024], [1.295, 5.805, 22.828], [10.046, 9.941, 23.121], [1.296, 8.526, 22.635], [1.207, 3.198, 20.447], [6.794, 7.207, 20.308], [10.049, 8.573, 24.597], [3.044, 8.575, 24.591], [8.294, 2.03, 24.213], [3.042, 3.327, 24.583], [7.505, 2.407, 15.443], [6.386, 5.601, 19.119], [10.043, 3.326, 24.588], [4.794, 0.556, 22.824], [10.086, 9.674, 21.048], [6.272, 5.573, 17.008], [6.584, 9.684, 21.054], [1.274, 4.668, 19.03], [4.849, 8.283, 20.501], [3.033, 5.792, 19.325], [4.796, 5.809, 22.82], [9.748, 2.696, 16.367], [6.542, 3.326, 24.579], [3.016, 4.456, 20.973], [3.042, 9.943, 23.117], [6.597, 0.536, 19.32], [3.049, 6.132, 24.636], [6.55, 4.507, 20.897], [8.296, 0.553, 22.829], [10.031, 4.443, 21.032], [9.978, 1.958, 20.777], [2.883, 1.948, 20.447], [3.044, 0.886, 24.639], [6.715, 0.541, 17.273], [1.292, 0.554, 22.83], [4.792, 3.283, 22.625], [6.544, 9.944, 23.116], [8.364, 9.809, 19.127], [6.546, 6.133, 24.635], [5.023, 9.675, 19.128], [8.3, 3.277, 22.627], [8.297, 5.806, 22.824], [10.071, 0.534, 19.352], [4.724, 3.0, 20.477], [4.793, 2.032, 24.209], [4.797, 7.279, 24.214], [10.045, 6.131, 24.64], [10.046, 4.692, 23.113], [4.646, 0.596, 15.073], [1.296, 7.278, 24.219], [3.252, 9.444, 17.428], [6.547, 8.575, 24.588], [3.152, 9.65, 20.928], [4.795, 8.531, 22.632], [6.542, 0.886, 24.637], [1.348, 8.389, 20.429], [9.698, 2.162, 13.424], [4.897, 1.639, 19.018], [4.97, 5.297, 15.787], [1.674, 3.534, 15.799], [0.819, 2.152, 18.661], [1.322, 10.001, 19.221], [3.138, 10.246, 15.803], [3.237, 5.495, 16.675], [5.881, 1.907, 14.315], [3.037, 7.155, 20.826], [1.962, 5.968, 14.486], [10.143, 0.461, 17.27], [6.679, 2.031, 20.713], [9.936, 7.273, 20.143], [4.343, 10.148, 12.081], [2.847, 1.379, 17.289], [9.238, 3.761, 14.663], [8.353, 1.88, 18.694], [1.064, 1.917, 16.718], [8.531, 10.009, 15.595], [1.925, 7.758, 13.582], [4.74, 6.901, 18.973], [8.35, 1.161, 16.692], [7.321, 5.993, 12.194], [3.216, 6.972, 12.293], [9.159, 8.256, 15.591], [0.316, 8.179, 14.817]]}, "structure_after_r2SCAN": {"cell_angstrom": [10.5, 10.5, 30.0], "elements": "O O O Si O O Si O O Si Si Si O O Si Si O Si O Si O Si Si Si O O Si O Si O O O Si Si O O Si O O Si O O Si O O O O O O O O O O Si O Si Si O O Si O O O O O O O O Si O O O O O O O Hf Hf Hf Hf Hf Hf O Hf O Hf O O O O Hf O Hf O O O Hf O O Hf O O O O O O Hf Hf O O O O Hf Hf O O O O O O O O O O Hf O O O O O Hf Hf Hf Hf O Hf O Hf O O O O O Hf O O Ta O O O Ta O Sn O O O O O O O Sn O Ta O Ta O Ta O O Ta O", "tags": "100100001000001110111101111100100010100001000010111100110001100001110101211222212111111212221122221122111111212121212111212221212211222212121221111111111111111111111111111", "positions_angstrom": [[1.996, 9.713, 12.827], [1.394, 6.51, 7.614], [8.62, 4.161, 5.357], [0.542, 6.385, 11.062], [8.257, 10.079, 8.897], [5.277, 7.773, 5.829], [3.845, 8.242, 6.397], [9.301, 0.424, 6.795], [5.113, 8.412, 10.239], [4.896, 7.31, 9.107], [1.675, 0.043, 8.983], [8.517, 4.153, 8.485], [9.757, 8.275, 7.528], [2.667, 0.768, 7.946], [7.567, 0.683, 9.911], [8.751, 1.867, 12.258], [8.252, 3.526, 12.338], [6.628, 7.547, 6.683], [4.386, 5.989, 9.888], [2.877, 0.204, 11.94], [4.258, 2.434, 10.247], [5.628, 9.27, 11.489], [4.367, 3.67, 6.4], [7.034, 7.118, 13.383], [2.293, 0.793, 15.155], [10.01, 5.246, 11.656], [8.43, 4.933, 11.498], [5.726, 3.647, 15.374], [2.022, 5.938, 6.232], [6.277, 7.185, 8.25], [0.758, 7.389, 12.272], [3.202, 4.806, 6.265], [3.911, 0.792, 6.935], [8.727, 9.536, 7.446], [6.676, 2.017, 9.508], [3.847, 7.892, 8.001], [2.394, 5.468, 15.858], [3.892, 2.138, 5.977], [4.679, 3.568, 7.989], [0.535, 7.675, 8.335], [0.061, 2.708, 6.526], [8.812, 1.265, 10.796], [7.195, 4.681, 6.027], [7.486, 8.92, 6.615], [1.434, 8.998, 8.579], [0.747, 5.16, 5.515], [8.262, 7.559, 14.367], [3.81, 9.864, 6.154], [10.442, 7.089, 9.734], [5.49, 2.654, 12.662], [6.704, 10.29, 10.913], [2.981, 1.781, 12.374], [7.202, 4.192, 7.565], [10.064, 4.243, 6.177], [6.32, 8.348, 12.642], [3.398, 5.776, 11.183], [5.148, 2.332, 8.918], [7.341, 6.294, 5.966], [0.371, 0.977, 8.781], [4.13, 2.814, 11.835], [2.286, 0.128, 10.442], [2.702, 7.331, 5.642], [9.688, 4.899, 7.628], [8.979, 2.593, 8.602], [5.714, 4.137, 5.549], [1.887, 5.622, 10.611], [3.735, 4.386, 11.93], [8.136, 4.774, 9.926], [9.943, 1.676, 7.65], [5.936, 6.318, 14.315], [5.21, 1.019, 7.931], [3.579, 8.687, 14.663], [10.948, 1.383, 24.328], [9.678, 7.667, 17.28], [7.735, 1.071, 13.196], [2.199, 3.776, 22.312], [3.952, 5.194, 22.794], [2.199, 2.531, 23.9], [9.205, 7.776, 23.903], [11.062, 6.257, 18.558], [7.451, 5.195, 22.793], [9.235, 3.73, 20.154], [9.201, 5.22, 18.698], [9.227, 8.927, 20.26], [1.048, 5.843, 16.619], [4.186, 0.728, 18.797], [2.308, 7.524, 18.578], [9.21, 9.025, 22.321], [5.586, 4.808, 18.586], [2.201, 6.304, 22.513], [10.952, 10.44, 22.806], [2.203, 9.026, 22.32], [2.142, 3.611, 20.183], [7.682, 7.672, 20.0], [10.955, 9.072, 24.283], [3.95, 9.074, 24.276], [9.2, 2.529, 23.898], [3.949, 3.826, 24.268], [8.292, 2.736, 15.122], [7.279, 6.054, 18.819], [10.95, 3.825, 24.274], [5.7, 1.056, 22.51], [10.945, 10.167, 20.728], [7.192, 5.855, 16.734], [7.481, 10.167, 20.727], [2.232, 5.023, 18.769], [5.738, 8.711, 20.204], [3.898, 6.259, 19.012], [5.702, 6.308, 22.505], [10.649, 2.886, 15.812], [7.448, 3.825, 24.264], [3.971, 4.919, 20.653], [3.949, 10.442, 22.802], [7.447, 0.991, 19.05], [3.955, 6.631, 24.322], [7.363, 4.972, 20.58], [9.203, 1.052, 22.514], [10.937, 4.996, 20.608], [10.861, 2.456, 20.473], [3.775, 2.389, 20.164], [3.95, 1.386, 24.324], [7.426, 1.078, 16.971], [2.198, 1.054, 22.515], [5.698, 3.782, 22.31], [7.45, 10.443, 22.802], [9.23, 10.291, 18.774], [7.452, 6.632, 24.321], [5.916, 10.102, 18.81], [9.206, 3.776, 22.312], [9.203, 6.305, 22.51], [10.941, 0.986, 19.094], [5.607, 3.499, 20.169], [5.699, 2.531, 23.894], [5.704, 7.778, 23.9], [10.951, 6.63, 24.326], [10.952, 5.191, 22.798], [5.429, 0.53, 14.92], [2.202, 7.777, 23.904], [4.004, 9.644, 17.301], [7.453, 9.074, 24.274], [4.048, 10.114, 20.613], [5.702, 9.03, 22.318], [7.448, 1.385, 24.322], [2.215, 8.827, 20.154], [10.245, 2.084, 12.906], [5.749, 2.079, 18.759], [5.64, 5.383, 15.915], [2.554, 3.848, 15.673], [1.732, 2.55, 18.353], [2.179, 10.453, 18.941], [3.857, 10.294, 15.608], [3.864, 5.88, 16.624], [6.419, 2.074, 14.292], [3.931, 7.637, 20.504], [2.42, 6.151, 14.408], [10.991, 0.895, 17.001], [7.568, 2.496, 20.404], [10.801, 7.723, 20.009], [4.401, 10.136, 12.05], [3.78, 1.636, 16.957], [9.905, 3.579, 14.135], [9.234, 2.304, 18.341], [2.031, 2.198, 16.474], [9.208, 10.193, 15.629], [2.211, 7.886, 13.495], [5.63, 7.332, 18.656], [9.139, 1.478, 16.474], [7.554, 6.057, 12.244], [3.422, 7.074, 12.165], [9.557, 8.358, 15.582], [0.698, 8.207, 14.82]]}, "run_times": ["melt and quench of 2 cells with the learned potential PET-MAD, 64 runs (171 atoms): 2,475 to 5,397 s each on 4 vCPUs (AMD EPYC, Intel Xeon).", "r²SCAN relaxation, 128 runs (171 atoms): 139 to 2,448 s each on 16 vCPUs (AMD EPYC, Intel Xeon).", "HSE06 single point, 4 runs (171 atoms): 484 to 1,053 s each on 16 vCPUs (AMD EPYC, Intel Xeon)."]}